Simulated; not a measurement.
{"property": "binding energies and charge levels of a defect pair", "host": "zinc-blende ZnS", "formula": "ZnS", "space_group": "F-43m", "defect": "Al on a site of Zn next to a vacancy of Zn", "symbol": "Al_Zn–v_Zn", "method": "The defects' values and the gaps are calculated by DFT, and not measured. The main ones are the hybrid HSE06's, with r²SCAN's beside them where those were obtained. The program is the DFT code, a plane-wave PAW code, at 420 eV, with one mean-value k-point in each supercell. In every functional the cell is held at r²SCAN's lattice, and the host's sites and the distances between them are r²SCAN's. At each charge r²SCAN relaxed many starts in the small cell (sites, bonds made or broken, spins and random moves), and the best of those in the main cell. HSE06 then relaxed the best few at the charges that might be stable, with further starts where a carrier might settle on one atom. Charged cells have Kumagai and Oba's correction (Phys. Rev. B 89, 195205), by our own code, with the static permittivity. Band edges are the perfect crystal's in the same functional, a hybrid's from a coarse mesh plus r²SCAN's change to a fine one, and they aren't shifted to the measured gap. As a check of the size, r²SCAN's lowest structures were relaxed again in the large cell. There is no spin–orbit coupling, dispersion term or vibrational energy. Each run's spin is collinear and fixed. Open shells with no net spin were tried only on dangling bonds in a covalent crystal, or where some moments had turned over by themselves. Holes on separate anions were mostly tried only with parallel spins, so their net spin is undecided.", "known_error": "Against 60 measured levels of pairs, most of them in Si and none a deep one in an oxide, this method's HSE06 missed by 0.09 eV on average and by at most 0.42, so close levels or spins may be in the wrong order, and 14 of the 60 came out metastable or at or beyond a band's edge. Against 18 measured binding energies HSE06 missed by 0.21 eV on average and by at most 0.74, nearly always binding too strongly. Other functionals' values weren't checked against measurements. Levels in wide-gap oxides and nitrides are probably less sure, since they move with the share of exact exchange. The large cell moved about 95% of r²SCAN's levels and bindings by 0.09 eV or less, though it tends to move a layered host's further. Searching 61 defects again, with three times the random moves, found a lower state in HSE06 for 5 of them, by 0.2 to 0.5 eV, and at 7 of 183 stable charges.", "definitions": "The two parts are nearest neighbours of their kinds of site, and an interstitial lies beside its partner or on an atom beside it. A binding energy is the separate parts' energy less the pair's, so it's positive where they attract. At a fixed charge the parts share it in the cheapest way that their counted states allow, which may leave a hole (h⁺) or an electron (e⁻) to the crystal. At a given Fermi level each has its own stable charge, and electrons come and go at that level. A neutral defect is the lowest of its neutral state and its charged ones with their carriers given to the crystal, at the band's edge or self-trapped. Each charge has the lowest sites, shape and spin that were found for it, so a level may join states on unlike sites. Levels are thermodynamic. Stable charges, structures and unlabelled values are HSE06's. A level at or just beyond an edge is of a localised state, and may lie inside the real gap, above all where HSE06's is too narrow. Another functional's values are for the same charges, from its own valence band, and may lie outside its own gap. They're left out where no such state was obtained in it, or its lowest isn't counted. A state isn't counted if a carrier has over 30% of its weight spread on the far half of the atoms, so shallow, hydrogen-like levels are missing, and such a donor or acceptor shows as charged across the gap. Nor is one in which the host breaks down at an extreme charge, by joining its anions with more holes than the parts bring or by further atoms leaving their sites, though most that have a milder charge's shape do count, as do most pairs with v_O at +2. Such states weren't searched in full. A state's energy is its cell's less the perfect cell's, with its electrons exchanged at the valence band's top and no reservoir for its atoms. Its nearest atoms are in Å from its middle. An atom's moment is the spin in its share of the cell, which can be a neighbour's dangling bond's. A small v is a vacancy.", "notes_with_values_in_HSE06_unless_they_name_another_method": ["Some of these results are doubtful; see the notes after them."], "band_gap_eV": {"HSE06": 3.37, "r2SCAN": 2.7}, "binding_energies": {"at_fixed_charge": [{"reaction": "Al_Zn(+1) + v_Zn(0) → Al_Zn–v_Zn(+1)", "binding_eV": {"HSE06": 0.33, "r2SCAN": 0.37, "r2SCAN_in_the_large_cell": 0.39}}, {"reaction": "Al_Zn(+1) + v_Zn(-2) → Al_Zn–v_Zn(-1)", "binding_eV": {"HSE06": 0.98, "r2SCAN": 0.95, "r2SCAN_in_the_large_cell": 0.94}}], "by_fermi_level_in_HSE06": [{"fermi_level": "the valence band's top", "reaction": "Al_Zn(+1) + v_Zn(+1) + e⁻ → Al_Zn–v_Zn(+1)", "binding_eV": {"HSE06": 0.18}}, {"fermi_level": "mid-gap", "reaction": "Al_Zn(+1) + v_Zn(-2) → Al_Zn–v_Zn(-1)", "binding_eV": {"HSE06": 0.98}}, {"fermi_level": "the conduction band's bottom", "reaction": "Al_Zn(+1) + v_Zn(-2) → Al_Zn–v_Zn(-1)", "binding_eV": {"HSE06": 0.98}}], "between_neutral_defects_in_HSE06": {"binding_eV": {"HSE06": 3.03}, "with_their_carriers_in_the_crystal": ["Al_Zn(+1)"]}, "further_apart_in_r2SCAN": {"charge": -1, "about": "Some pairings beyond nearest neighbours, on the nearest pair's kinds of site, each relaxed once at its spin, with no search. A negative energy means that it's bound more strongly.", "pairings": [{"sites_apart_Å": 5.39, "energy_above_the_nearest_pair_eV": {"r2SCAN": 0.29}}]}}, "stable_charges_in_HSE06": [1, -1], "charge_transition_levels": [{"transition": "(+1/-1)", "above_valence_band_eV": {"HSE06": 0.61, "r2SCAN": 0.14, "r2SCAN_in_the_large_cell": 0.15}, "below_conduction_band_in_HSE06_eV": 2.76}], "levels_of_metastable_charges_between": [{"transition": "(+1/0)", "above_valence_band_eV": {"HSE06": 0.67, "r2SCAN": -0.01}, "below_conduction_band_in_HSE06_eV": 2.7}, {"transition": "(0/-1)", "above_valence_band_eV": {"HSE06": 0.55, "r2SCAN": 0.3}, "below_conduction_band_in_HSE06_eV": 2.82}], "parts_alone": {"Al_Zn": {"stable_charges_in_HSE06": [1], "charge_transition_levels": []}, "v_Zn": {"stable_charges_in_HSE06": [1, 0, -2], "charge_transition_levels": [{"transition": "(+1/0)", "above_valence_band_eV": {"HSE06": 0.16, "r2SCAN": -0.13, "r2SCAN_in_the_large_cell": -0.1}, "below_conduction_band_in_HSE06_eV": 3.22}, {"transition": "(0/-2)", "above_valence_band_eV": {"HSE06": 0.94, "r2SCAN": 0.44, "r2SCAN_in_the_large_cell": 0.42}, "below_conduction_band_in_HSE06_eV": 2.44}], "levels_of_metastable_charges_between": [{"transition": "(0/-1)", "above_valence_band_eV": {"HSE06": 1.0, "r2SCAN": 0.26, "r2SCAN_in_the_large_cell": 0.25}, "below_conduction_band_in_HSE06_eV": 2.38}, {"transition": "(-1/-2)", "above_valence_band_eV": {"HSE06": 0.87, "r2SCAN": 0.61, "r2SCAN_in_the_large_cell": 0.6}, "below_conduction_band_in_HSE06_eV": 2.5}]}}, "states": [{"method": "HSE06", "charge": 2, "stable_for_fermi_levels_eV": null, "net_spin_μB": 1, "structure": "One Al lies on a 4-fold site of Zn, with 4 S at 2.22 to 2.29 Å. A 4-fold site of Zn is empty, 3.77 Å from the Al. Of the host's other atoms, these have drawn together: S–S from 3.81 to 2.11 Å. Of the host's other atoms, these have drawn apart: Zn–S from 2.33 to 3.57 Å and Zn–S from 2.33 to 3.56 Å. Its largest moments, in μB, are 0.73 on S.", "energy_eV": {"HSE06": 6102.335}, "of_which_Kumagai_Oba_correction_eV": 0.384}, {"method": "HSE06", "charge": 1, "stable_for_fermi_levels_eV": [0.0, 0.61], "net_spin_μB": 0, "structure": "One Al lies on a 4-fold site of Zn, with 4 S at 2.21 to 2.29 Å. A 4-fold site of Zn is empty, 3.78 Å from the Al. Of the host's other atoms, these have drawn together: S–S from 3.81 to 2.11 Å. Of the host's other atoms, these have drawn apart: Zn–S from 2.33 to 3.57 Å and Zn–S from 2.33 to 3.57 Å.", "energy_eV": {"HSE06": 6102.188}, "of_which_Kumagai_Oba_correction_eV": 0.067, "nearest_atoms": ["Al -1.34 -0.03 1.34", "S 0.60 1.50 -2.09", "S 2.09 1.50 -0.60", "S -0.04 -1.25 0.03", "S 2.62 -1.27 -2.62", "S -2.69 -1.27 2.69", "S -0.05 1.35 2.63", "S -2.63 1.35 0.05"], "next_state_found": {"method": "HSE06", "higher_by_eV": {"HSE06": 0.54}, "net_spin_μB": 2, "structure": "One Al lies on a 4-fold site of Zn, with 4 S at 2.21 to 2.29 Å. A 4-fold site of Zn is empty, 3.77 Å from the Al. Its largest moments, in μB, are 0.64 on S, 0.45 on S and 0.33 on S."}}, {"method": "HSE06", "charge": 0, "stable_for_fermi_levels_eV": null, "net_spin_μB": 1, "structure": "One Al lies on a 4-fold site of Zn, with 4 S at 2.21 to 2.29 Å. A 4-fold site of Zn is empty, 3.76 Å from the Al. Its largest moments, in μB, are 0.67 on S.", "energy_eV": {"HSE06": 6102.858}, "of_which_Kumagai_Oba_correction_eV": 0}, {"method": "HSE06", "charge": -1, "stable_for_fermi_levels_eV": [0.61, 3.37], "net_spin_μB": 0, "structure": "One Al lies on a 4-fold site of Zn, with 4 S at 2.20 to 2.29 Å. A 4-fold site of Zn is empty, 3.76 Å from the Al.", "energy_eV": {"HSE06": 6103.411}, "of_which_Kumagai_Oba_correction_eV": 0.205, "nearest_atoms": ["Al 1.33 -1.33 -0.02", "S 0.03 -0.04 -1.24", "S -2.62 0.05 1.29", "S -0.05 2.62 1.30", "S -2.61 2.61 -1.26", "S 0.06 -2.66 1.33", "S 2.66 -0.06 1.33", "S 2.69 -2.69 -1.28"]}], "search": {"charges_tried": [-3, -2, -1, 0, 1, 2, 3], "r2SCAN_relaxations_in_the_small_cell": 359, "r2SCAN_relaxations_in_the_main_cell": 31, "HSE06_relaxations": 17}, "host_crystal": {"lattice": "relaxed in r²SCAN", "primitive_cell_Å": ["2.6945 -2.6945 0.0000", "-2.6945 0.0000 -2.6945", "2.6945 2.6945 0.0000"], "atoms_Å": ["Zn 0.0000 0.0000 0.0000", "S 1.3472 -1.3472 -1.3472"], "static_permittivity_in_r2SCAN_xx_yy_zz": [8.5, 8.5, 8.5], "supercells": {"small": {"atoms": 64, "nearest_image_Å": 10.8}, "main": {"atoms": 216, "nearest_image_Å": 16.2, "matrix": [[-3, 0, 3], [-3, 0, -3], [-3, -6, -3]], "k_point": [0.23, -0.23, -0.25]}, "large": {"atoms": 512, "nearest_image_Å": 21.6}}}, "notes_on_the_results": {"notes_with_values_in_HSE06_unless_they_name_another_method": ["Al_Zn–v_Zn(+1) has more bonds between the host's anions than at -1, so its further holes may be held by the rearranged host as much as by the defect.", "v_Zn(+1) has more bonds between the host's anions than at -2, so its further holes may be held by the rearranged host as much as by the defect."]}, "run_times": ["search of many r²SCAN relaxations, four at a time, in the small cell, 12 runs (63 to 64 atoms): 654 to 1,950 s each on 16 vCPUs (AMD EPYC, Intel Xeon).", "r²SCAN relaxation, in the main cell, 33 runs: 4 to 12 s each on one H100.", "HSE06 band edges, in the primitive cell (2 atoms): 10 s on 32 vCPUs (AMD EPYC).", "r²SCAN band edges, in the primitive cell, 2 runs (2 atoms): 5 to 21 s each on 32 vCPUs (AMD EPYC).", "HSE06 relaxation, in the main cell, 18 runs: 10 to 66 s each on one H100.", "r²SCAN relaxation, in the large cell, 4 runs: 10 to 31 s each on one H100."]}